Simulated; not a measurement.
{"formula": "ZnNpF6·3H2O", "space_group": "C2/c", "property": "Bader charges", "method": {"name": "r²SCAN+U (U = 1 eV on Np), with Bader's analysis of the density", "program": "our DFT code", "known_error": "In our tests on over 100 crystals, our DFT code's and VASP's mean charges of an element differed by 0.01 e in the median, and by about 0.3 e at most, in perchlorates, where our DFT code's match a calculation with all the electrons."}, "notes": ["A Bader charge is not an oxidation state: in a salt it's usually smaller, and in an alloy it also counts how the atoms share the space.", "Our own script averages the atoms' charges, and gives any maximum of the density on a bond between two like atoms of a non-metal or metalloid to those atoms.", "The values leave out spin–orbit coupling.", "The remaining notes are on the crystal's structure and ground state.", "The ground state's moments on neptunium are the spins alone, without the orbital moments that spin–orbit coupling brings. The real moments on neptunium, and their order, may be quite different, or they may vanish.", "r²SCAN+U can choose the wrong magnetic order, or give one to a crystal that really has none."], "values": {"mean_charges_e": {"Zn": 1.52, "Np": 2.89, "O": -1.24, "H": 0.64, "F": -0.76}, "mean_basin_volumes_Å3": {"Zn": 8.6, "Np": 14.7, "O": 16.7, "H": 1.8, "F": 13.5}}, "structure": {"cell": {"a": 12.112, "b": 6.928, "c": 7.898, "beta": 91.9}, "sites": [["Zn", "4c", 0.25, 0.25, 0], ["Np", "4e", 0, 0.0139, 0.25], ["O", "4e", 0, 0.3754, 0.25], ["O", "8f", 0.1801, 0.4826, 0.5717], ["H", "8f", 0.0571, 0.4541, 0.2002], ["H", "8f", 0.1458, 0.3821, 0.502], ["H", "8f", 0.2304, 0.4166, 0.6527], ["F", "8f", 0.0708, 0.1327, 0.5081], ["F", "8f", 0.1204, 0.2112, 0.8407], ["F", "8f", 0.1711, 0.1431, 0.2016]], "relaxed_in": "r²SCAN+U (U = 1 eV on Np)", "starting_structure": "a calculated one from the Open Quantum Materials Database"}, "ground_state": {"method": "r²SCAN+U", "program": "our DFT code", "energy_above_hull_meV_per_atom": 0, "magnetic_order": "antiferromagnetic"}, "run_times": {"this_property": ["Our DFT code, r²SCAN+U single point with Bader charges (34 atoms, 135 k-points, spin-polarised): 73 s on 16 vCPUs (AMD EPYC)."]}}